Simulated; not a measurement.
{"material": "amorphous B₀.₅Ga₀.₅O₁.₀₉N₀.₂₇ on 4H-SiC", "family": "amorphous insulators on GaN and silicon carbide", "design": {"channel": "4H-SiC", "host": "Ga", "guest": "B", "share": 0.5, "nitrogen": 0.2}, "what": "one periodic stack of amorphous B₀.₅Ga₀.₅O₁.₀₉N₀.₂₇ and 4H-SiC(0001), with two interfaces", "formula": "Ga26B26C120H24N16O66Si120", "method": "Quenched from the melt with the learned potential PET-MAD, and partly relaxed in r²SCAN with the channel's inner planes held. The barriers use this stack's line-up, HSE06 edges for the channel, and dielectric-dependent PBE0 edges for the vibrating glass. The channel is two mirrored halves, whose backs are capped with hydrogen and face each other across a gap.", "check_against_measurements": {"summary": "Barriers for holes were compared with 18 photoemission values from three groups, mostly of simple oxides on GaN. A change of insulator within one group's values was 0.63 eV off, against 1.03 eV for predicting no change, but among the metal oxides alone it was hardly better than predicting no change. Barriers for electrons failed the same check (1.6 eV off, no better than no change), and oxynitrides, the interface's own dipole and the other properties are unchecked.", "properties": {"barrier for holes": {"bar": "missed, with an error in a change of 0.63 eV, where 0.5 was allowed and predicting no change gives 1.03", "least_change_taken_as_resolved": "0.65 eV"}}, "failed": {"barrier for electrons": "an error in a change of 1.63 eV, against a bar of 0.50 and 1.60 for predicting no change"}}, "known_limit": "Against 12 measured cases on GaN and SiC, ten of this method's conduction edges were within about 0.8 eV, as often high as low. MgO's was about 3 eV too low, and that of an oxide of Al and Ti 1.5 eV too high. So a change in the barrier for electrons between insulators was no better than predicting none.", "caveats": ["By our own rule, a cell is partly crystallised if its cations' strongest Bragg peak is over half a perfect crystal's. Glassy ones have 0.15 to 0.4 of it, and some lie between.", "The hybrid's gaps of these glasses can miss those of real films by about 2 eV either way. Silica's is 9.9 eV against a measured 8.9 (Afanas'ev and Stesmans, 2000), and MgO's barriers on GaN are 2.3 eV for holes and 0.1 for electrons, against a measured 1.2 and 2.8 (Supardan and colleagues, 2019)."], "quench_ps": 14.1, "partly_crystallised": false, "strongest_bragg_peak_of_the_cations": 0.27, "barriers_ev": {"electrons": 0.569, "holes": 1.885}, "r2scan_gap_at_one_k_point_ev": 2.917, "largest_force_left_ev_angstrom": 0.148, "structure_from_learned_potential": {"lattice_angstrom": [[9.228, 5.328, 0.0], [-9.228, 5.328, 0.0], [0.0, 0.0, 46.078]], "sites_fractional": [["Si", 0.9995, 0.5018, 0.596], ["Si", 0.1672, 0.8401, 0.596], ["Si", 0.9988, 1.0, 0.5938], ["Si", 0.1704, 0.3409, 0.5945], ["Si", 0.3359, 0.6631, 0.5939], ["Si", 0.3334, 0.1699, 0.5946], ["Si", 0.5036, 0.4993, 0.5962], ["Si", 0.6593, 0.8295, 0.595], ["Si", 0.5056, 0.0046, 0.5917], ["Si", 0.6625, 0.3323, 0.5957], ["Si", 0.8318, 0.665, 0.5955], ["Si", 0.8292, 0.1673, 0.5951], ["C", 0.1682, 0.6701, 0.5827], ["C", 0.3344, 0.002, 0.5815], ["C", 0.1656, 0.1693, 0.5816], ["C", 0.3374, 0.4995, 0.58], ["C", 0.4979, 0.8332, 0.5801], ["C", 0.4997, 0.3334, 0.5809], ["C", 0.6675, 0.6676, 0.5817], ["C", 0.8297, 0.999, 0.5825], ["C", 0.6692, 0.1719, 0.5797], ["C", 0.8311, 0.4987, 0.5819], ["C", 0.9991, 0.8325, 0.5813], ["C", 0.9986, 0.3336, 0.5823], ["Si", 0.1668, 0.6677, 0.5409], ["Si", 0.333, 1.0, 0.5402], ["Si", 0.1668, 0.1677, 0.5403], ["Si", 0.3344, 0.4996, 0.5398], ["Si", 0.4994, 0.8327, 0.5396], ["Si", 0.5, 0.3336, 0.5402], ["Si", 0.6667, 0.6666, 0.5405], ["Si", 0.8324, 0.9996, 0.5405], ["Si", 0.6676, 0.1686, 0.5395], ["Si", 0.8326, 0.4994, 0.5406], ["Si", 0.9996, 0.8325, 0.5402], ["Si", 0.9994, 0.3334, 0.5406], ["C", 0.1667, 0.5, 0.5266], ["C", 0.3333, 0.8333, 0.5266], ["C", 0.1667, 1.0, 0.5266], ["C", 0.3333, 0.3333, 0.5266], ["C", 0.5, 0.6667, 0.5266], ["C", 0.5, 0.1667, 0.5266], ["C", 0.6667, 0.5, 0.5266], ["C", 0.8333, 0.8333, 0.5266], ["C", 0.6667, 1.0, 0.5266], ["C", 0.8333, 0.3333, 0.5266], ["C", 0.0, 0.6667, 0.5266], ["C", 0.0, 0.1667, 0.5266], ["Si", 0.1667, 0.5, 0.4855], ["Si", 0.3333, 0.8333, 0.4855], ["Si", 0.1667, 1.0, 0.4855], ["Si", 0.3333, 0.3333, 0.4855], ["Si", 0.5, 0.6667, 0.4855], ["Si", 0.5, 0.1667, 0.4855], ["Si", 0.6667, 0.5, 0.4855], ["Si", 0.8333, 0.8333, 0.4855], ["Si", 0.6667, 1.0, 0.4855], ["Si", 0.8333, 0.3333, 0.4855], ["Si", 0.0, 0.6667, 0.4855], ["Si", 0.0, 0.1667, 0.4855], ["C", 0.1667, 0.6667, 0.4718], ["C", 0.3333, 0.0, 0.4718], ["C", 0.1667, 0.1667, 0.4718], ["C", 0.3333, 0.5, 0.4718], ["C", 0.5, 0.8333, 0.4718], ["C", 0.5, 0.3333, 0.4718], ["C", 0.6667, 0.6667, 0.4718], ["C", 0.8333, 0.0, 0.4718], ["C", 0.6667, 0.1667, 0.4718], ["C", 0.8333, 0.5, 0.4718], ["C", 0.0, 0.8333, 0.4718], ["C", 0.0, 0.3333, 0.4718], ["Si", 0.1667, 0.6667, 0.4308], ["Si", 0.3333, 0.0, 0.4308], ["Si", 0.1667, 0.1667, 0.4308], ["Si", 0.3333, 0.5, 0.4308], ["Si", 0.5, 0.8333, 0.4308], ["Si", 0.5, 0.3333, 0.4308], ["Si", 0.6667, 0.6667, 0.4308], ["Si", 0.8333, 0.0, 0.4308], ["Si", 0.6667, 0.1667, 0.4308], ["Si", 0.8333, 0.5, 0.4308], ["Si", 0.0, 0.8333, 0.4308], ["Si", 0.0, 0.3333, 0.4308], ["C", 1.0, 0.5, 0.4173], ["C", 0.1667, 0.8333, 0.4173], ["C", 0.0, 0.0, 0.4173], ["C", 0.1667, 0.3333, 0.4173], ["C", 0.3333, 0.6667, 0.4173], ["C", 0.3333, 0.1667, 0.4173], ["C", 0.5, 0.5, 0.4173], ["C", 0.6667, 0.8333, 0.4173], ["C", 0.5, 1.0, 0.4173], ["C", 0.6667, 0.3333, 0.4173], ["C", 0.8333, 0.6667, 0.4173], ["C", 0.8333, 0.1667, 0.4173], ["Si", 1.0, 0.5, 0.3762], ["Si", 0.1667, 0.8333, 0.3762], ["Si", 0.0, 0.0, 0.3762], ["Si", 0.1667, 0.3333, 0.3762], ["Si", 0.3333, 0.6667, 0.3762], ["Si", 0.3333, 0.1667, 0.3762], ["Si", 0.5, 0.5, 0.3762], ["Si", 0.6667, 0.8333, 0.3762], ["Si", 0.5, 1.0, 0.3762], ["Si", 0.6667, 0.3333, 0.3762], ["Si", 0.8333, 0.6667, 0.3762], ["Si", 0.8333, 0.1667, 0.3762], ["C", 0.1667, 0.6667, 0.3625], ["C", 0.3333, 0.0, 0.3625], ["C", 0.1667, 0.1667, 0.3625], ["C", 0.3333, 0.5, 0.3625], ["C", 0.5, 0.8333, 0.3625], ["C", 0.5, 0.3333, 0.3625], ["C", 0.6667, 0.6667, 0.3625], ["C", 0.8333, 0.0, 0.3625], ["C", 0.6667, 0.1667, 0.3625], ["C", 0.8333, 0.5, 0.3625], ["C", 0.0, 0.8333, 0.3625], ["C", 0.0, 0.3333, 0.3625], ["H", 0.1667, 0.6667, 0.3393], ["H", 0.3333, 0.0, 0.3393], ["H", 0.1667, 0.1667, 0.3393], ["H", 0.3333, 0.5, 0.3393], ["H", 0.5, 0.8333, 0.3393], ["H", 0.5, 0.3333, 0.3393], ["H", 0.6667, 0.6667, 0.3393], ["H", 0.8333, 0.0, 0.3393], ["H", 0.6667, 0.1667, 0.3393], ["H", 0.8333, 0.5, 0.3393], ["H", 0.0, 0.8333, 0.3393], ["H", 0.0, 0.3333, 0.3393], ["Si", 0.0019, 0.5023, 0.9996], ["Si", 0.1701, 0.8387, 0.0004], ["Si", 0.9992, 0.0038, 0.0], ["Si", 0.1765, 0.3391, 0.9976], ["Si", 0.3321, 0.6605, 0.0007], ["Si", 0.3325, 0.1668, 0.0005], ["Si", 0.5078, 0.504, 0.9998], ["Si", 0.6687, 0.8327, 0.0012], ["Si", 0.4943, 0.9954, 0.0012], ["Si", 0.6686, 0.3305, 0.9999], ["Si", 0.8368, 0.6679, 0.0006], ["Si", 0.8293, 0.1703, 0.9991], ["C", 0.1686, 0.6702, 0.0135], ["C", 0.3327, 0.0022, 0.0145], ["C", 0.1669, 0.1688, 0.0129], ["C", 0.3381, 0.5001, 0.0145], ["C", 0.4997, 0.8307, 0.0133], ["C", 0.5013, 0.3324, 0.0128], ["C", 0.6715, 0.669, 0.0143], ["C", 0.8336, 0.004, 0.013], ["C", 0.6629, 0.1635, 0.0142], ["C", 0.8337, 0.4994, 0.0137], ["C", 0.0027, 0.8374, 0.0133], ["C", 0.0034, 0.3348, 0.0117], ["Si", 0.1668, 0.6672, 0.0546], ["Si", 0.333, 0.0006, 0.0552], ["Si", 0.1666, 0.1676, 0.0543], ["Si", 0.3339, 0.4996, 0.0547], ["Si", 0.4999, 0.8325, 0.0547], ["Si", 0.5001, 0.3331, 0.0543], ["Si", 0.6672, 0.6667, 0.0549], ["Si", 0.8337, 0.0012, 0.0545], ["Si", 0.6661, 0.1662, 0.0548], ["Si", 0.8332, 0.4996, 0.0546], ["Si", 0.0007, 0.8342, 0.0546], ["Si", 0.001, 0.3337, 0.0537], ["C", 0.1667, 0.5, 0.0682], ["C", 0.3333, 0.8333, 0.0682], ["C", 0.1667, 1.0, 0.0682], ["C", 0.3333, 0.3333, 0.0682], ["C", 0.5, 0.6667, 0.0682], ["C", 0.5, 0.1667, 0.0682], ["C", 0.6667, 0.5, 0.0682], ["C", 0.8333, 0.8333, 0.0682], ["C", 0.6667, 1.0, 0.0682], ["C", 0.8333, 0.3333, 0.0682], ["C", 0.0, 0.6667, 0.0682], ["C", 0.0, 0.1667, 0.0682], ["Si", 0.1667, 0.5, 0.1093], ["Si", 0.3333, 0.8333, 0.1093], ["Si", 0.1667, 1.0, 0.1093], ["Si", 0.3333, 0.3333, 0.1093], ["Si", 0.5, 0.6667, 0.1093], ["Si", 0.5, 0.1667, 0.1093], ["Si", 0.6667, 0.5, 0.1093], ["Si", 0.8333, 0.8333, 0.1093], ["Si", 0.6667, 1.0, 0.1093], ["Si", 0.8333, 0.3333, 0.1093], ["Si", 0.0, 0.6667, 0.1093], ["Si", 0.0, 0.1667, 0.1093], ["C", 0.1667, 0.6667, 0.123], ["C", 0.3333, 0.0, 0.123], ["C", 0.1667, 0.1667, 0.123], ["C", 0.3333, 0.5, 0.123], ["C", 0.5, 0.8333, 0.123], ["C", 0.5, 0.3333, 0.123], ["C", 0.6667, 0.6667, 0.123], ["C", 0.8333, 0.0, 0.123], ["C", 0.6667, 0.1667, 0.123], ["C", 0.8333, 0.5, 0.123], ["C", 0.0, 0.8333, 0.123], ["C", 0.0, 0.3333, 0.123], ["Si", 0.1667, 0.6667, 0.1639], ["Si", 0.3333, 0.0, 0.1639], ["Si", 0.1667, 0.1667, 0.1639], ["Si", 0.3333, 0.5, 0.1639], ["Si", 0.5, 0.8333, 0.1639], ["Si", 0.5, 0.3333, 0.1639], ["Si", 0.6667, 0.6667, 0.1639], ["Si", 0.8333, 0.0, 0.1639], ["Si", 0.6667, 0.1667, 0.1639], ["Si", 0.8333, 0.5, 0.1639], ["Si", 0.0, 0.8333, 0.1639], ["Si", 0.0, 0.3333, 0.1639], ["C", 1.0, 0.5, 0.1775], ["C", 0.1667, 0.8333, 0.1775], ["C", 0.0, 0.0, 0.1775], ["C", 0.1667, 0.3333, 0.1775], ["C", 0.3333, 0.6667, 0.1775], ["C", 0.3333, 0.1667, 0.1775], ["C", 0.5, 0.5, 0.1775], ["C", 0.6667, 0.8333, 0.1775], ["C", 0.5, 1.0, 0.1775], ["C", 0.6667, 0.3333, 0.1775], ["C", 0.8333, 0.6667, 0.1775], ["C", 0.8333, 0.1667, 0.1775], ["Si", 1.0, 0.5, 0.2186], ["Si", 0.1667, 0.8333, 0.2186], ["Si", 0.0, 0.0, 0.2186], ["Si", 0.1667, 0.3333, 0.2186], ["Si", 0.3333, 0.6667, 0.2186], ["Si", 0.3333, 0.1667, 0.2186], ["Si", 0.5, 0.5, 0.2186], ["Si", 0.6667, 0.8333, 0.2186], ["Si", 0.5, 1.0, 0.2186], ["Si", 0.6667, 0.3333, 0.2186], ["Si", 0.8333, 0.6667, 0.2186], ["Si", 0.8333, 0.1667, 0.2186], ["C", 0.1667, 0.6667, 0.2323], ["C", 0.3333, 0.0, 0.2323], ["C", 0.1667, 0.1667, 0.2323], ["C", 0.3333, 0.5, 0.2323], ["C", 0.5, 0.8333, 0.2323], ["C", 0.5, 0.3333, 0.2323], ["C", 0.6667, 0.6667, 0.2323], ["C", 0.8333, 0.0, 0.2323], ["C", 0.6667, 0.1667, 0.2323], ["C", 0.8333, 0.5, 0.2323], ["C", 0.0, 0.8333, 0.2323], ["C", 0.0, 0.3333, 0.2323], ["H", 0.1667, 0.6667, 0.2555], ["H", 0.3333, 0.0, 0.2555], ["H", 0.1667, 0.1667, 0.2555], ["H", 0.3333, 0.5, 0.2555], ["H", 0.5, 0.8333, 0.2555], ["H", 0.5, 0.3333, 0.2555], ["H", 0.6667, 0.6667, 0.2555], ["H", 0.8333, 0.0, 0.2555], ["H", 0.6667, 0.1667, 0.2555], ["H", 0.8333, 0.5, 0.2555], ["H", 0.0, 0.8333, 0.2555], ["H", 0.0, 0.3333, 0.2555], ["Ga", 0.965, 0.6937, 0.778], ["B", 0.3424, 0.8297, 0.8092], ["N", 0.3291, 0.4222, 0.7279], ["Ga", 0.3406, 0.3072, 0.7595], ["O", 0.3063, 0.3681, 0.7963], ["O", 0.7998, 0.1554, 0.6311], ["B", 0.0763, 0.5187, 0.7495], ["Ga", 0.4288, 0.4573, 0.6896], ["O", 0.5395, 0.3845, 0.7616], ["O", 0.3153, 0.6375, 0.9653], ["O", 0.3269, 0.7191, 0.7282], ["O", 0.7892, 0.0674, 0.7251], ["O", 0.3739, 0.982, 0.6684], ["Ga", 0.6339, 0.6076, 0.8797], ["B", 0.1494, 0.9667, 0.8782], ["O", 0.8506, 0.6784, 0.965], ["B", 0.0388, 0.0503, 0.6893], ["Ga", 0.009, 0.6682, 0.947], ["O", 0.6795, 0.3129, 0.9646], ["O", 0.7794, 0.6795, 0.9123], ["O", 0.0768, 0.9676, 0.8534], ["B", 0.4916, 0.7249, 0.7964], ["Ga", 0.3836, 0.8686, 0.8836], ["O", 0.5383, 0.026, 0.6268], ["N", 0.1817, 0.8537, 0.9608], ["O", 0.1797, 0.5255, 0.7707], ["N", 0.6564, 0.5363, 0.8149], ["O", 0.4605, 0.4415, 0.8623], ["O", 0.9096, 0.9549, 0.7016], ["O", 0.9799, 0.7356, 0.8174], ["O", 0.1104, 0.194, 0.6908], ["N", 0.8008, 0.1643, 0.9618], ["Ga", 0.6628, 0.1299, 0.7187], ["N", 0.4439, 0.313, 0.9078], ["B", 0.6718, 0.6817, 0.7105], ["O", 0.2351, 0.4937, 0.8385], ["B", 0.2375, 0.8635, 0.6606], ["O", 0.5211, 0.497, 0.6311], ["O", 0.7673, 0.7758, 0.859], ["O", 0.7038, 0.2321, 0.9186], ["B", 0.6656, 0.0942, 0.6428], ["O", 0.7914, 0.934, 0.814], ["B", 0.7283, 0.2365, 0.9476], ["O", 0.0042, 0.5099, 0.631], ["Ga", 0.1466, 0.3628, 0.7059], ["O", 0.006, 0.9953, 0.6293], ["O", 0.1695, 0.7414, 0.6757], ["Ga", 0.1535, 0.0112, 0.9432], ["B", 0.7938, 0.9486, 0.7161], ["O", 0.9738, 0.6294, 0.9087], ["O", 0.3261, 0.1656, 0.6298], ["O", 0.1031, 0.9822, 0.6739], ["O", 0.8672, 0.4084, 0.822], ["N", 0.5287, 0.5089, 0.9633], ["Ga", 0.155, 0.411, 0.8039], ["O", 0.6327, 0.087, 0.6725], ["O", 0.4798, 0.8212, 0.6688], ["B", 0.2862, 0.6301, 0.849], ["B", 0.7673, 0.0317, 0.8217], ["B", 0.3546, 0.0657, 0.7431], ["O", 0.493, 0.9474, 0.7105], ["O", 0.6106, 0.2414, 0.857], ["B", 0.8642, 0.2815, 0.8191], ["N", 0.1248, 0.0314, 0.9036], ["N", 0.2136, 0.3643, 0.9606], ["Ga", 0.6616, 0.6713, 0.943], ["Ga", 0.1558, 0.8699, 0.8325], ["O", 0.7594, 0.9135, 0.913], ["B", 0.8431, 0.6033, 0.9001], ["B", 0.3684, 0.8578, 0.7273], ["Ga", 0.4575, 0.4848, 0.823], ["O", 0.2309, 0.2811, 0.8807], ["O", 0.2321, 0.9027, 0.8716], ["B", 0.2734, 0.503, 0.6444], ["O", 0.513, 0.6595, 0.7717], ["Ga", 0.382, 0.3469, 0.9443], ["O", 0.6134, 0.6321, 0.6832], ["B", 0.2632, 0.5088, 0.9494], ["Ga", 0.3523, 0.5893, 0.7464], ["Ga", 0.6741, 0.5114, 0.6567], ["Ga", 0.9155, 0.5016, 0.7133], ["B", 0.3377, 0.9027, 0.9488], ["O", 0.9817, 0.1319, 0.8802], ["N", 0.0513, 0.4434, 0.7225], ["O", 0.4435, 0.8217, 0.7919], ["O", 0.6847, 0.8078, 0.7214], ["Ga", 0.8678, 0.9367, 0.8819], ["N", 0.1498, 0.8638, 0.6342], ["O", 0.8563, 0.5606, 0.681], ["N", 0.3477, 0.6809, 0.8768], ["N", 0.5213, 0.3467, 0.6835], ["Ga", 0.4654, 0.1966, 0.6556], ["O", 0.5056, 0.681, 0.8226], ["B", 0.1124, 0.1548, 0.8887], ["O", 0.8262, 0.7498, 0.7772], ["O", 0.9942, 0.0092, 0.9633], ["Ga", 0.6503, 0.5798, 0.7704], ["O", 0.6873, 0.5864, 0.7283], ["O", 0.6843, 0.8332, 0.9653], ["O", 0.4582, 0.9694, 0.9662], ["O", 0.1865, 0.3766, 0.6295], ["O", 0.3515, 0.8967, 0.9207], ["O", 0.0053, 0.5141, 0.9645], ["O", 0.2848, 0.4864, 0.6741], ["O", 0.2743, 0.5284, 0.9198], ["Ga", 0.9985, 0.6491, 0.6529], ["Ga", 0.5888, 0.3561, 0.7233], ["B", 0.3808, 0.6161, 0.9009], ["O", 0.8322, 0.6537, 0.6316], ["B", 0.6252, 0.1215, 0.8509], ["N", 0.3557, 0.6454, 0.6308], ["O", 0.5209, 0.6413, 0.9063], ["O", 0.9708, 0.2668, 0.806], ["O", 0.745, 0.3273, 0.7199], ["N", 0.9889, 0.587, 0.7518], ["B", 0.0888, 0.956, 0.645], ["B", 0.3764, 0.3395, 0.8839], ["B", 0.4897, 0.7628, 0.6437], ["O", 0.3007, 0.9296, 0.8055], ["Ga", 0.8157, 0.0148, 0.9453], ["O", 0.6241, 0.8198, 0.6302], ["O", 0.298, 0.9177, 0.7411], ["O", 0.6453, 0.3227, 0.632], ["N", 0.7408, 0.1398, 0.8298], ["N", 0.7442, 0.5023, 0.8784], ["B", 0.4902, 0.9475, 0.6792], ["O", 0.2672, 0.1163, 0.7526], ["O", 0.3191, 0.1606, 0.9638], ["Ga", 0.7287, 0.4361, 0.8389], ["Ga", 0.6172, 0.3136, 0.8978], ["Ga", 0.7977, 0.7506, 0.8194], ["O", 0.545, 0.9921, 0.8631], ["O", 0.4968, 0.1544, 0.7348], ["O", 0.2667, 0.7299, 0.8312]]}, "structure_after_r2scan": {"lattice_angstrom": [[9.228, 5.328, 0.0], [-9.228, 5.328, 0.0], [0.0, 0.0, 46.078]], "sites_fractional": [["Si", 0.9978, 0.4999, 0.5959], ["Si", 0.1656, 0.8383, 0.5959], ["Si", 0.9976, 0.9985, 0.5938], ["Si", 0.1684, 0.3389, 0.5942], ["Si", 0.3339, 0.6612, 0.5936], ["Si", 0.3319, 0.1681, 0.5946], ["Si", 0.5019, 0.4975, 0.596], ["Si", 0.6582, 0.828, 0.5948], ["Si", 0.5038, 0.0029, 0.5917], ["Si", 0.6611, 0.3306, 0.5955], ["Si", 0.8302, 0.6636, 0.5953], ["Si", 0.8277, 0.1651, 0.5951], ["C", 0.1666, 0.6685, 0.5826], ["C", 0.3333, 0.0006, 0.5815], ["C", 0.1642, 0.1678, 0.5816], ["C", 0.3358, 0.4979, 0.5798], ["C", 0.4967, 0.8321, 0.5801], ["C", 0.4982, 0.3319, 0.5808], ["C", 0.6661, 0.6663, 0.5817], ["C", 0.8289, 0.9976, 0.5825], ["C", 0.6678, 0.17, 0.5797], ["C", 0.8301, 0.4975, 0.5818], ["C", 0.9977, 0.8313, 0.5812], ["C", 0.9968, 0.3318, 0.5823], ["Si", 0.1666, 0.6675, 0.5408], ["Si", 0.333, 0.9997, 0.5401], ["Si", 0.1667, 0.1675, 0.5403], ["Si", 0.3343, 0.4993, 0.5398], ["Si", 0.4991, 0.8325, 0.5396], ["Si", 0.4997, 0.3332, 0.5402], ["Si", 0.6665, 0.6664, 0.5405], ["Si", 0.8323, 0.9993, 0.5405], ["Si", 0.6674, 0.1683, 0.5395], ["Si", 0.8323, 0.499, 0.5406], ["Si", 0.9993, 0.8322, 0.5402], ["Si", 0.9989, 0.3328, 0.5406], ["C", 0.1667, 0.5, 0.5266], ["C", 0.3333, 0.8333, 0.5266], ["C", 0.1667, 1.0, 0.5266], ["C", 0.3333, 0.3333, 0.5266], ["C", 0.5, 0.6667, 0.5266], ["C", 0.5, 0.1667, 0.5266], ["C", 0.6667, 0.5, 0.5266], ["C", 0.8333, 0.8333, 0.5266], ["C", 0.6667, 1.0, 0.5266], ["C", 0.8333, 0.3333, 0.5266], ["C", 0.0, 0.6667, 0.5266], ["C", 0.0, 0.1667, 0.5266], ["Si", 0.1667, 0.5, 0.4855], ["Si", 0.3333, 0.8333, 0.4855], ["Si", 0.1667, 1.0, 0.4855], ["Si", 0.3333, 0.3333, 0.4855], ["Si", 0.5, 0.6667, 0.4855], ["Si", 0.5, 0.1667, 0.4855], ["Si", 0.6667, 0.5, 0.4855], ["Si", 0.8333, 0.8333, 0.4855], ["Si", 0.6667, 1.0, 0.4855], ["Si", 0.8333, 0.3333, 0.4855], ["Si", 0.0, 0.6667, 0.4855], ["Si", 0.0, 0.1667, 0.4855], ["C", 0.1667, 0.6667, 0.4718], ["C", 0.3333, 0.0, 0.4718], ["C", 0.1667, 0.1667, 0.4718], ["C", 0.3333, 0.5, 0.4718], ["C", 0.5, 0.8333, 0.4718], ["C", 0.5, 0.3333, 0.4718], ["C", 0.6667, 0.6667, 0.4718], ["C", 0.8333, 0.0, 0.4718], ["C", 0.6667, 0.1667, 0.4718], ["C", 0.8333, 0.5, 0.4718], ["C", 0.0, 0.8333, 0.4718], ["C", 0.0, 0.3333, 0.4718], ["Si", 0.1667, 0.6667, 0.4308], ["Si", 0.3333, 0.0, 0.4308], ["Si", 0.1667, 0.1667, 0.4308], ["Si", 0.3333, 0.5, 0.4308], ["Si", 0.5, 0.8333, 0.4308], ["Si", 0.5, 0.3333, 0.4308], ["Si", 0.6667, 0.6667, 0.4308], ["Si", 0.8333, 0.0, 0.4308], ["Si", 0.6667, 0.1667, 0.4308], ["Si", 0.8333, 0.5, 0.4308], ["Si", 0.0, 0.8333, 0.4308], ["Si", 0.0, 0.3333, 0.4308], ["C", 1.0, 0.5, 0.4173], ["C", 0.1667, 0.8333, 0.4173], ["C", 0.0, 0.0, 0.4173], ["C", 0.1667, 0.3333, 0.4173], ["C", 0.3333, 0.6667, 0.4173], ["C", 0.3333, 0.1667, 0.4173], ["C", 0.5, 0.5, 0.4173], ["C", 0.6667, 0.8333, 0.4173], ["C", 0.5, 1.0, 0.4173], ["C", 0.6667, 0.3333, 0.4173], ["C", 0.8333, 0.6667, 0.4173], ["C", 0.8333, 0.1667, 0.4173], ["Si", 1.0, 0.5, 0.3762], ["Si", 0.1667, 0.8333, 0.3762], ["Si", 0.0, 0.0, 0.3762], ["Si", 0.1667, 0.3333, 0.3762], ["Si", 0.3333, 0.6667, 0.3762], ["Si", 0.3333, 0.1667, 0.3762], ["Si", 0.5, 0.5, 0.3762], ["Si", 0.6667, 0.8333, 0.3762], ["Si", 0.5, 1.0, 0.3762], ["Si", 0.6667, 0.3333, 0.3762], ["Si", 0.8333, 0.6667, 0.3762], ["Si", 0.8333, 0.1667, 0.3762], ["C", 0.1667, 0.6667, 0.3625], ["C", 0.3333, 0.0, 0.3625], ["C", 0.1667, 0.1667, 0.3625], ["C", 0.3333, 0.5, 0.3625], ["C", 0.5, 0.8333, 0.3625], ["C", 0.5, 0.3333, 0.3625], ["C", 0.6667, 0.6667, 0.3625], ["C", 0.8333, 0.0, 0.3625], ["C", 0.6667, 0.1667, 0.3625], ["C", 0.8333, 0.5, 0.3625], ["C", 0.0, 0.8333, 0.3625], ["C", 0.0, 0.3333, 0.3625], ["H", 0.1667, 0.6667, 0.3393], ["H", 0.3333, 0.0, 0.3393], ["H", 0.1667, 0.1667, 0.3393], ["H", 0.3333, 0.5, 0.3393], ["H", 0.5, 0.8333, 0.3393], ["H", 0.5, 0.3333, 0.3393], ["H", 0.6667, 0.6667, 0.3393], ["H", 0.8333, 0.0, 0.3393], ["H", 0.6667, 0.1667, 0.3393], ["H", 0.8333, 0.5, 0.3393], ["H", 0.0, 0.8333, 0.3393], ["H", 0.0, 0.3333, 0.3393], ["Si", 0.001, 0.5015, 0.9991], ["Si", 0.1695, 0.8364, 0.0007], ["Si", 0.0001, 0.0032, 0.0009], ["Si", 0.1768, 0.3381, 0.9978], ["Si", 0.3311, 0.6593, 0.001], ["Si", 0.3338, 0.1667, 0.0011], ["Si", 0.5084, 0.5048, 0.9995], ["Si", 0.6671, 0.8324, 0.0017], ["Si", 0.4936, 0.9939, 0.0009], ["Si", 0.669, 0.329, 0.9993], ["Si", 0.8368, 0.6687, 0.0003], ["Si", 0.8292, 0.1675, 0.9984], ["C", 0.1676, 0.6682, 0.0136], ["C", 0.3328, 0.0011, 0.0145], ["C", 0.1678, 0.1684, 0.0133], ["C", 0.3381, 0.4996, 0.0146], ["C", 0.4984, 0.8299, 0.0136], ["C", 0.5026, 0.3328, 0.0126], ["C", 0.6718, 0.6693, 0.0144], ["C", 0.8337, 0.003, 0.0133], ["C", 0.6631, 0.162, 0.0137], ["C", 0.8331, 0.4991, 0.0131], ["C", 0.0028, 0.8365, 0.0136], ["C", 0.0025, 0.3336, 0.0112], ["Si", 0.1665, 0.6668, 0.0546], ["Si", 0.333, 0.0002, 0.0552], ["Si", 0.1668, 0.1676, 0.0545], ["Si", 0.3341, 0.4996, 0.0547], ["Si", 0.4995, 0.8323, 0.0547], ["Si", 0.5005, 0.3331, 0.0542], ["Si", 0.6672, 0.6666, 0.0549], ["Si", 0.8336, 0.0011, 0.0546], ["Si", 0.666, 0.1657, 0.0545], ["Si", 0.8329, 0.4995, 0.0543], ["Si", 0.0007, 0.8339, 0.0547], ["Si", 0.0007, 0.3334, 0.0535], ["C", 0.1667, 0.5, 0.0682], ["C", 0.3333, 0.8333, 0.0682], ["C", 0.1667, 1.0, 0.0682], ["C", 0.3333, 0.3333, 0.0682], ["C", 0.5, 0.6667, 0.0682], ["C", 0.5, 0.1667, 0.0682], ["C", 0.6667, 0.5, 0.0682], ["C", 0.8333, 0.8333, 0.0682], ["C", 0.6667, 1.0, 0.0682], ["C", 0.8333, 0.3333, 0.0682], ["C", 0.0, 0.6667, 0.0682], ["C", 0.0, 0.1667, 0.0682], ["Si", 0.1667, 0.5, 0.1093], ["Si", 0.3333, 0.8333, 0.1093], ["Si", 0.1667, 1.0, 0.1093], ["Si", 0.3333, 0.3333, 0.1093], ["Si", 0.5, 0.6667, 0.1093], ["Si", 0.5, 0.1667, 0.1093], ["Si", 0.6667, 0.5, 0.1093], ["Si", 0.8333, 0.8333, 0.1093], ["Si", 0.6667, 1.0, 0.1093], ["Si", 0.8333, 0.3333, 0.1093], ["Si", 0.0, 0.6667, 0.1093], ["Si", 0.0, 0.1667, 0.1093], ["C", 0.1667, 0.6667, 0.123], ["C", 0.3333, 0.0, 0.123], ["C", 0.1667, 0.1667, 0.123], ["C", 0.3333, 0.5, 0.123], ["C", 0.5, 0.8333, 0.123], ["C", 0.5, 0.3333, 0.123], ["C", 0.6667, 0.6667, 0.123], ["C", 0.8333, 0.0, 0.123], ["C", 0.6667, 0.1667, 0.123], ["C", 0.8333, 0.5, 0.123], ["C", 0.0, 0.8333, 0.123], ["C", 0.0, 0.3333, 0.123], ["Si", 0.1667, 0.6667, 0.1639], ["Si", 0.3333, 0.0, 0.1639], ["Si", 0.1667, 0.1667, 0.1639], ["Si", 0.3333, 0.5, 0.1639], ["Si", 0.5, 0.8333, 0.1639], ["Si", 0.5, 0.3333, 0.1639], ["Si", 0.6667, 0.6667, 0.1639], ["Si", 0.8333, 0.0, 0.1639], ["Si", 0.6667, 0.1667, 0.1639], ["Si", 0.8333, 0.5, 0.1639], ["Si", 0.0, 0.8333, 0.1639], ["Si", 0.0, 0.3333, 0.1639], ["C", 1.0, 0.5, 0.1775], ["C", 0.1667, 0.8333, 0.1775], ["C", 0.0, 0.0, 0.1775], ["C", 0.1667, 0.3333, 0.1775], ["C", 0.3333, 0.6667, 0.1775], ["C", 0.3333, 0.1667, 0.1775], ["C", 0.5, 0.5, 0.1775], ["C", 0.6667, 0.8333, 0.1775], ["C", 0.5, 1.0, 0.1775], ["C", 0.6667, 0.3333, 0.1775], ["C", 0.8333, 0.6667, 0.1775], ["C", 0.8333, 0.1667, 0.1775], ["Si", 1.0, 0.5, 0.2186], ["Si", 0.1667, 0.8333, 0.2186], ["Si", 0.0, 0.0, 0.2186], ["Si", 0.1667, 0.3333, 0.2186], ["Si", 0.3333, 0.6667, 0.2186], ["Si", 0.3333, 0.1667, 0.2186], ["Si", 0.5, 0.5, 0.2186], ["Si", 0.6667, 0.8333, 0.2186], ["Si", 0.5, 1.0, 0.2186], ["Si", 0.6667, 0.3333, 0.2186], ["Si", 0.8333, 0.6667, 0.2186], ["Si", 0.8333, 0.1667, 0.2186], ["C", 0.1667, 0.6667, 0.2323], ["C", 0.3333, 0.0, 0.2323], ["C", 0.1667, 0.1667, 0.2323], ["C", 0.3333, 0.5, 0.2323], ["C", 0.5, 0.8333, 0.2323], ["C", 0.5, 0.3333, 0.2323], ["C", 0.6667, 0.6667, 0.2323], ["C", 0.8333, 0.0, 0.2323], ["C", 0.6667, 0.1667, 0.2323], ["C", 0.8333, 0.5, 0.2323], ["C", 0.0, 0.8333, 0.2323], ["C", 0.0, 0.3333, 0.2323], ["H", 0.1667, 0.6667, 0.2555], ["H", 0.3333, 0.0, 0.2555], ["H", 0.1667, 0.1667, 0.2555], ["H", 0.3333, 0.5, 0.2555], ["H", 0.5, 0.8333, 0.2555], ["H", 0.5, 0.3333, 0.2555], ["H", 0.6667, 0.6667, 0.2555], ["H", 0.8333, 0.0, 0.2555], ["H", 0.6667, 0.1667, 0.2555], ["H", 0.8333, 0.5, 0.2555], ["H", 0.0, 0.8333, 0.2555], ["H", 0.0, 0.3333, 0.2555], ["Ga", 0.9454, 0.6734, 0.7788], ["B", 0.3153, 0.8056, 0.8085], ["N", 0.317, 0.4097, 0.7266], ["Ga", 0.3268, 0.2923, 0.7578], ["O", 0.2928, 0.3511, 0.7945], ["O", 0.7966, 0.1517, 0.6311], ["B", 0.0636, 0.5064, 0.749], ["Ga", 0.422, 0.4504, 0.6888], ["O", 0.5252, 0.3694, 0.7603], ["O", 0.3119, 0.6348, 0.9656], ["O", 0.318, 0.7071, 0.7272], ["O", 0.7826, 0.06, 0.7254], ["O", 0.3689, 0.9742, 0.6688], ["Ga", 0.6162, 0.5729, 0.8813], ["B", 0.1425, 0.9424, 0.8822], ["O", 0.8543, 0.6858, 0.9647], ["B", 0.0308, 0.0436, 0.689], ["Ga", 0.0059, 0.6668, 0.9462], ["O", 0.6809, 0.3067, 0.964], ["O", 0.7382, 0.6064, 0.9142], ["O", 0.0346, 0.9033, 0.8613], ["B", 0.4786, 0.7124, 0.7955], ["Ga", 0.3796, 0.8537, 0.8839], ["O", 0.5351, 0.0239, 0.6269], ["N", 0.1812, 0.8489, 0.961], ["O", 0.1663, 0.5098, 0.77], ["N", 0.6317, 0.5112, 0.8143], ["O", 0.4448, 0.4234, 0.8622], ["O", 0.9064, 0.9477, 0.7029], ["O", 0.9558, 0.7073, 0.8186], ["O", 0.0941, 0.1873, 0.6882], ["N", 0.7989, 0.154, 0.9606], ["Ga", 0.6552, 0.1212, 0.7183], ["N", 0.4423, 0.3089, 0.9077], ["B", 0.6644, 0.6737, 0.7108], ["O", 0.2424, 0.4822, 0.8356], ["B", 0.2321, 0.857, 0.6608], ["O", 0.518, 0.4945, 0.631], ["O", 0.7409, 0.7425, 0.8605], ["O", 0.6912, 0.2128, 0.9182], ["B", 0.6626, 0.0909, 0.6429], ["O", 0.8012, 0.9241, 0.8182], ["B", 0.7237, 0.2243, 0.947], ["O", 0.0015, 0.507, 0.6309], ["Ga", 0.1374, 0.3563, 0.7042], ["O", 0.0034, 0.9917, 0.6293], ["O", 0.1612, 0.7353, 0.676], ["Ga", 0.1587, 0.0101, 0.9453], ["B", 0.7888, 0.9415, 0.7168], ["O", 0.9706, 0.6297, 0.9073], ["O", 0.3234, 0.162, 0.6298], ["O", 0.0978, 0.977, 0.674], ["O", 0.8456, 0.3848, 0.8179], ["N", 0.5321, 0.5132, 0.9631], ["Ga", 0.1431, 0.3918, 0.8022], ["O", 0.628, 0.0822, 0.6726], ["O", 0.4776, 0.8161, 0.6686], ["B", 0.2759, 0.6125, 0.8483], ["B", 0.7678, 0.0174, 0.8239], ["B", 0.3423, 0.0531, 0.7412], ["O", 0.488, 0.9361, 0.7106], ["O", 0.5917, 0.2159, 0.8555], ["B", 0.8499, 0.2616, 0.8177], ["N", 0.1402, 0.0274, 0.9058], ["N", 0.2167, 0.3631, 0.9608], ["Ga", 0.6674, 0.6786, 0.9426], ["Ga", 0.1298, 0.8265, 0.8357], ["O", 0.7905, 0.8693, 0.9183], ["B", 0.8314, 0.5734, 0.899], ["B", 0.3608, 0.8461, 0.7267], ["Ga", 0.4366, 0.4721, 0.8233], ["O", 0.2172, 0.266, 0.8824], ["O", 0.2367, 0.8988, 0.8714], ["B", 0.2698, 0.5012, 0.6438], ["O", 0.4975, 0.6458, 0.7709], ["Ga", 0.3874, 0.3476, 0.9448], ["O", 0.6069, 0.6256, 0.6833], ["B", 0.2624, 0.5065, 0.9498], ["Ga", 0.3385, 0.5749, 0.7454], ["Ga", 0.6689, 0.5058, 0.6563], ["Ga", 0.905, 0.4929, 0.7128], ["B", 0.3348, 0.892, 0.9491], ["O", 0.9694, 0.099, 0.8838], ["N", 0.0433, 0.4375, 0.7214], ["O", 0.4191, 0.8008, 0.7917], ["O", 0.6802, 0.8007, 0.7218], ["Ga", 0.8681, 0.9006, 0.8819], ["N", 0.147, 0.8602, 0.6344], ["O", 0.8474, 0.5518, 0.6804], ["N", 0.3344, 0.6632, 0.8757], ["N", 0.5157, 0.3411, 0.6827], ["Ga", 0.4631, 0.1913, 0.6551], ["O", 0.5079, 0.6775, 0.8214], ["B", 0.1057, 0.1357, 0.8916], ["O", 0.8078, 0.7305, 0.7787], ["O", 0.9989, 0.0114, 0.9642], ["Ga", 0.632, 0.563, 0.7703], ["O", 0.6771, 0.5768, 0.7285], ["O", 0.6777, 0.8342, 0.966], ["O", 0.4567, 0.966, 0.9659], ["O", 0.1836, 0.3748, 0.6291], ["O", 0.3453, 0.871, 0.9213], ["O", 0.0033, 0.5142, 0.964], ["O", 0.2797, 0.4828, 0.6736], ["O", 0.2698, 0.5258, 0.9202], ["Ga", 0.9917, 0.6442, 0.6526], ["Ga", 0.5786, 0.3456, 0.7223], ["B", 0.3744, 0.6064, 0.9007], ["O", 0.8294, 0.6512, 0.6315], ["B", 0.6151, 0.1012, 0.8506], ["N", 0.3537, 0.643, 0.6305], ["O", 0.5149, 0.6373, 0.9055], ["O", 0.9608, 0.2481, 0.8063], ["O", 0.7359, 0.3183, 0.72], ["N", 0.9763, 0.5744, 0.7517], ["B", 0.0853, 0.9515, 0.6451], ["B", 0.3639, 0.3248, 0.8846], ["B", 0.4879, 0.7591, 0.6434], ["O", 0.2664, 0.8997, 0.8059], ["Ga", 0.8218, 0.0044, 0.9456], ["O", 0.6221, 0.817, 0.6299], ["O", 0.2894, 0.9055, 0.7402], ["O", 0.6431, 0.3203, 0.6318], ["N", 0.732, 0.1218, 0.8299], ["N", 0.7425, 0.4766, 0.8757], ["B", 0.4847, 0.9399, 0.6792], ["O", 0.2536, 0.102, 0.7506], ["O", 0.3234, 0.1617, 0.9646], ["Ga", 0.7099, 0.4117, 0.8366], ["Ga", 0.6086, 0.2956, 0.8965], ["Ga", 0.771, 0.7213, 0.8208], ["O", 0.5431, 0.9728, 0.8639], ["O", 0.4834, 0.1432, 0.7324], ["O", 0.2411, 0.704, 0.831]]}, "definitions": "The barrier for holes is the channel's valence edge less the insulator's, and that for electrons is the insulator's conduction edge less the channel's. By our own rule, the glass's valence edge passes over one filled level for every 20 anions, which in oxides usually puts it 0.2 to 0.7 eV under the highest, and with nitrogen can put it further. Its conduction edge passes over up to as many empty levels that are spread over fewer than ten atoms.", "run_times": ["r²SCAN and HSE06 on the channel's crystal (8 atoms): 8 s on 16 vCPUs (Intel Xeon).", "melt, quench and vibrations of the glass with PET-MAD, 6 runs (132 atoms): 2,709 to 4,520 s each on 4 vCPUs (AMD EPYC).", "r²SCAN relaxation of the glass in the DFT code, 6 runs (132 atoms): 322 to 1,411 s each on 16 vCPUs (Intel Xeon).", "levels of the glass in the DFT code, once with HSE06 and twice with dielectric-dependent PBE0, 6 runs (132 atoms): 458 to 920 s each on 16 vCPUs (Intel Xeon).", "melt and quench of the insulator on the channel with PET-MAD, 10 runs (302 atoms): 1,261 to 3,010 s each on 16 vCPUs (AMD EPYC, Intel Xeon).", "r²SCAN relaxation of the stack in the DFT code, 10 runs (398 atoms): 265 to 809 s each on 16 vCPUs (Intel Xeon)."]}